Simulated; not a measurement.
{"what": "The least recoil energy that knocks O off a surface, as in sputtering and in the ion step of plasma atomic layer etching", "surface": "bare Ru(10-10), then modified (added O: 16 in the cell, or 17.4 per nm²)", "kick": "It's given to the O atom, along the outward normal.", "series": "Other records change the material, its ending, the modifier, its coverage, the kicked atoms or the angle.", "method": "Born–Oppenheimer molecular dynamics in plane-wave PAW DFT, with r²SCAN in VASP, a cutoff of 400 eV and no dipole correction. It has a shifted 2×2 mesh, Gaussian smearing of 0.2 eV, whose free energy it follows, and the PAW files O and Ru.", "search": "The kicked atoms are given one common velocity, and the rest start still, at 0 K. Velocity Verlet moves them on VASP's forces, with no thermostat and a time step that keeps each move under about 0.1 Å. As bonds stretch, the electrons are solved again from spin-polarised starts, and a lower state is taken. A trial near the threshold then goes back to about where that state became the lower. The energy that it still gains is added to the outward motion of the kicked atoms and their ligands. A trial ends once the leading atom has turned back, or has come clear, with whatever it carries, by 2.5 Å more than the covalent radii's sum and at least 4 Å, or by 0.8 Å less once it's over the whole slab and pulled by under 0.2 eV/Å. One that does neither in 1.6 ps or 700 steps, or that nears the slab's next image, counts as not leaving. One that is clear counts as leaving if it has energy to spare. That is its kinetic energy along the normal, less the binding that remains and the numerical drift of the total energy, of which a hot molecule, or one with atoms that weren't kicked, is charged only its rise's share. The binding comes from the slab and the fragment calculated apart, each neutral and as it stands. Kicks are tried until one that takes it off and one that doesn't lie within 6%. That assumes that a stronger kick never does less, which can fail where the atom runs into others or can take them with it. Where that seemed likely, a weaker kick was tried too.", "limits": "This is one site and one direction, and counts only the first flight. What leaves is taken to be neutral, and the electrons stay in their lowest state that was found. Their total spin is free to change, which a real flight may be too quick for, and would then cost more. There are no vibrations, which would spread the threshold, and no spin–orbit coupling, which would lower it for a heavy open-shell atom. It isn't the ion energy at which sputtering begins, since an ion passes on only part of its energy, and that has to be turned outwards.", "check_against_measurements": "Three thresholds in r²SCAN were checked against electron-beam damage. A threshold's largest part is the energy to free an atom, which was checked by 24 elements' cohesive energies, without zero-point or spin–orbit terms. In r²SCAN those are a mean of 0.36 eV (6%) off, and the differences between elements 0.51 eV (25%), of which 94% have the right sign. The three thresholds meet the marks that were set beforehand, but those differences miss theirs, of 20%, so a comparison between elemental solids is rough. Its bonds to other elements weren't checked.", "slab": "Ru₆₄O₁₆, over 92 Å². The slab was cut from the bulk crystal, with 8 atomic layers. The lowest 2 are held at the bulk's places. The modified layer is the lowest, in r²SCAN+rVV10 in our DFT code, of those that learned potentials proposed after 23,085 trial structures. A plasma leaves a layer that is less ordered, and often thicker. Its lattice is r²SCAN+rVV10's, from our DFT code. Its free atoms were relaxed in r²SCAN in VASP, to a largest force of 0.04 eV/Å.", "threshold_in_r²SCAN": {"eV": 6.57, "between_eV": [6.397, 6.749], "found": "as the middle of those two kicks, to within 2.7%", "the_O_leaves_just_above_it_as": "O", "ratio_to_the_frozen_removal_energy": 1.1}, "the_kicked_atoms": {"about": "In r²SCAN, before the kick. Bonds are judged by distance, up to 1.25 times the covalent radii's sum, but none is counted between a compound's cations, and only one for an H on a non-metal. Bader's charges scatter by about 0.1 e between like atoms.", "kicked_mass_Da": 16.0, "depth_of_the_O_under_the_highest_atom_Å": 0.0, "bonds_to_the_rest_Å": {"O–Ru": [1.83, 1.86]}, "Bader_charges_e": {"the_kicked_O": -0.75, "mean_of_the_atoms_that_hold_it": {"Ru": 1.27}}}, "frozen_removal_energy": {"about": "The energy to take the kicked atoms far away with every atom frozen, theirs and the slab's, as single points on the r²SCAN structure. The slab and the free atoms are each neutral, and each the lowest that a few starting spins led to. The other methods start from r²SCAN's electronic states, and only rVV10 has long-range dispersion. Nothing relaxes, so it's more than a desorption energy.", "eV": {"r²SCAN": 5.95, "r²SCAN+rVV10": 6.07, "PBEsol": 6.73, "RPBE": 5.55}, "the_methods": "agree that it costs energy", "spread_eV": 1.17, "spread_%_of_r²SCAN's": 19.7, "moments_in_r²SCAN_μB": {"free O": 2, "the slab that is left": 0.0}}, "trials_in_r²SCAN": [{"kick_eV": 6.397, "outcome": "the O turned back", "after_fs": 100, "steps_calculated": 52, "highest_rise_Å": 2.58, "gained_by_changes_of_spin_state_eV": 0.02, "drift_of_the_total_energy_%_of_the_kick": 0.2}, {"kick_eV": 6.749, "outcome": "O leaves", "after_fs": 94, "steps_calculated": 50, "highest_rise_Å": 3.39, "binding_that_remains_eV": 0.09, "gained_by_changes_of_spin_state_eV": 0.07, "drift_of_the_total_energy_%_of_the_kick": 0.6}, {"kick_eV": 8.633, "outcome": "O leaves", "after_fs": 47, "steps_calculated": 43, "highest_rise_Å": 3.25, "kinetic_energy_along_the_normal_eV": 2.41, "binding_that_remains_eV": 0.09, "spare_eV": 2.29, "gained_by_changes_of_spin_state_eV": 0.04, "drift_of_the_total_energy_%_of_the_kick": 0.3}], "least_energy_of_a_particle_that_could_give_the_kick": {"about": "By the kinematics of one elastic head-on collision, from the r²SCAN threshold. They hold only for one direct hit from behind the atom, as by an electron that has crossed a thin foil, and aren't thresholds for a plasma's ions.", "an_ion_eV": {"He": 10.3, "Ne": 6.66, "Ar": 8.05, "Kr": 12.2, "Xe": 17.0}, "an_electron_keV": 45.9}, "tests_of_the_method": {"The frozen removal energy in r²SCAN on a shifted 3×4 mesh": {"eV": 5.95, "difference_eV": -0.01, "difference_%": -0.1}}, "structure": {"about": "In Å, with atoms counted from 0.", "cell": [[10.788, 0.0, 0.0], [0.0, 8.504, 0.0], [0.0, 0.0, 23.8]], "symbols": ["Ru", "Ru", "Ru", "Ru", "Ru", "Ru", "Ru", "Ru", "Ru", "Ru", "Ru", "Ru", "Ru", "Ru", "Ru", "Ru", "Ru", "Ru", "Ru", "Ru", "Ru", "Ru", "Ru", "Ru", "Ru", "Ru", "Ru", "Ru", "Ru", "Ru", "Ru", "Ru", "Ru", "Ru", "Ru", "Ru", "Ru", "Ru", "Ru", "Ru", "O", "Ru", "Ru", "Ru", "Ru", "Ru", "Ru", "Ru", "Ru", "Ru", "Ru", "Ru", "Ru", "Ru", "Ru", "Ru", "Ru", "Ru", "Ru", "Ru", "Ru", "Ru", "Ru", "Ru", "Ru", "O", "O", "O", "O", "O", "O", "O", "O", "O", "O", "O", "O", "O", "O", "O"], "positions": [[2.697, 1.063, 2.0], [2.697, 5.315, 2.0], [5.394, 1.063, 2.0], [5.394, 5.315, 2.0], [8.091, 1.063, 2.0], [8.091, 5.315, 2.0], [0.0, 1.063, 2.0], [0.0, 5.315, 2.0], [4.045, 3.189, 2.779], [4.045, 7.441, 2.779], [6.742, 3.189, 2.779], [6.742, 7.441, 2.779], [9.44, 3.189, 2.779], [9.44, 7.441, 2.779], [1.348, 3.189, 2.779], [1.348, 7.441, 2.779], [4.045, 1.059, 4.273], [4.044, 5.31, 4.29], [6.743, 1.059, 4.273], [6.744, 5.31, 4.29], [5.394, 3.199, 5.095], [5.394, 7.435, 5.07], [8.091, 3.196, 5.098], [8.091, 7.431, 5.068], [5.394, 1.055, 6.593], [5.394, 5.358, 6.658], [8.091, 1.041, 6.599], [8.091, 5.345, 6.683], [6.729, 3.148, 7.358], [6.735, 7.456, 7.434], [9.453, 3.148, 7.358], [9.447, 7.456, 7.434], [6.732, 1.106, 9.019], [6.795, 5.349, 9.064], [9.45, 1.106, 9.019], [9.386, 5.35, 9.064], [8.091, 5.56, 11.367], [8.091, 7.511, 9.9], [0.0, 3.909, 10.717], [0.0, 7.42, 9.913], [6.722, 3.225, 9.387], [9.439, 1.059, 4.273], [9.438, 5.31, 4.29], [12.137, 1.059, 4.273], [12.138, 5.31, 4.29], [10.788, 3.199, 5.095], [10.788, 7.435, 5.07], [13.485, 3.195, 5.098], [13.485, 7.431, 5.068], [10.788, 1.054, 6.593], [10.788, 5.358, 6.658], [13.485, 1.041, 6.599], [13.485, 5.345, 6.684], [12.123, 3.147, 7.358], [12.129, 7.456, 7.434], [14.847, 3.148, 7.358], [14.841, 7.456, 7.434], [12.126, 1.106, 9.019], [12.19, 5.35, 9.064], [14.844, 1.106, 9.019], [14.78, 5.35, 9.064], [13.485, 5.56, 11.366], [13.485, 7.511, 9.901], [5.394, 3.909, 10.717], [5.394, 7.42, 9.913], [9.46, 3.225, 9.387], [12.116, 3.225, 9.387], [0.0, 0.894, 10.467], [4.066, 3.225, 9.387], [9.393, -1.375, 11.352], [8.091, 9.428, 10.442], [12.183, 7.129, 11.352], [6.789, 7.129, 11.352], [16.182, 0.894, 10.467], [13.485, 0.924, 10.442], [14.787, 7.129, 11.352], [6.776, 4.33, 11.836], [14.8, 4.33, 11.836], [12.17, 4.33, 11.836], [-1.382, 4.33, 11.836]], "held_atoms": [0, 1, 2, 3, 4, 5, 6, 7, 8, 9, 10, 11, 12, 13, 14, 15], "kicked_atoms": [76], "direction_of_the_kick": [0, 0, 1], "moves_of_over_0.2_Å_by_the_end_of_the_trial_at_6.749_eV": {"Ru 36": [-0.25, -0.13, 0.04], "Ru 63": [0.17, 0.17, 0.08], "O 76": [0.74, 1.31, 3.39], "O 77": [0.26, 0.25, 0.15], "O 79": [-0.26, -0.13, -0.05]}}, "run_times": ["r²SCAN relaxation in VASP (80 atoms): 2,179 s on 32 vCPUs (Intel Xeon).", "single point in VASP (r²SCAN), 6 runs (79 to 80 atoms): 349 to 5,414 s each on 32 vCPUs (AMD EPYC, Intel Xeon).", "single points of a free atom or molecule in VASP, in several spin states (r²SCAN) (1 atoms): 37 s on 16 vCPUs (AMD EPYC).", "a leg of a r²SCAN trajectory in VASP, 14 runs (80 atoms): 2,637 to 11,273 s each on 32 vCPUs (AMD EPYC, Intel Xeon).", "single points in VASP (r²SCAN, r²SCAN+rVV10, PBEsol, RPBE), 2 runs (79 to 80 atoms): 658 to 666 s each on 32 vCPUs (Intel Xeon).", "single points of a free atom or molecule in VASP, in several spin states (r²SCAN, r²SCAN+rVV10, PBEsol, RPBE) (1 atoms): 45 s on 16 vCPUs (AMD EPYC).", "r²SCAN single point in VASP, with Bader's charges by critic2 (80 atoms): 239 s on 32 vCPUs (AMD EPYC)."]}